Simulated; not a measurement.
{"formula": "Li4MnU3Se8", "space_group": "R-3m", "property": "plasma frequency and Fermi velocity", "method": {"name": "r²SCAN", "program": "The DFT code and BoltzTraP2 26.3.1", "known_error": "In our tests on 28 metals, its plasma frequencies missed the measured ones by 13% in the median and were mostly too high, most of all in the magnets Fe and FeSn, at 1.7 and 2.6 times the measured."}, "notes": ["BoltzTraP2 interpolated the bands from 189 irreducible k-points. The sums over the Fermi surface are at 300 K, without spin–orbit coupling. The plasma frequency is Drude's, unscreened. All electrons are taken to have one mean free path λ, which isn't calculated. Correlations that make electrons heavier are left out.", "In reality an actinide's 5f bands are much changed by spin–orbit coupling and by correlation, which are left out, so these figures are only a rough guide wherever those bands reach the Fermi level.", "These are the figures of the magnetic order that is given, and can change much with that order.", "The remaining notes are on the crystal's structure and ground state.", "A partly filled 5f shell has several states in r²SCAN, and a calculation can end in one that is up to 0.1 eV per atom above the lowest, with another gap and another ranking of the magnetic orders.", "The ground state's moments on uranium are the spins alone, without the orbital moments that spin–orbit coupling brings. The real moments on uranium, and their order, may be quite different, or they may vanish.", "r²SCAN puts the filled 5f levels of uranium too high and the empty ones too low, which can close a gap, and then makes its magnetic order unreliable.", "Without a U, r²SCAN can turn an insulating sulfide or selenide with moments into a metal, as r²SCAN did GaV₄S₈ in our tests, though most such metals had no gap in HSE06 either.", "r²SCAN can give a metal moments that are too large, or that the real one lacks, and can choose the wrong order."], "caution": "The crystal's structure or ground state is in some doubt; see the notes after the results.", "structure": {"cell": {"a": 8.138, "c": 19.512}, "sites": [["Li", "3a", 0, 0, 0], ["Li", "9e", 0.5, 0, 0], ["Mn", "3b", 0, 0, 0.5], ["U", "9d", 0.5, 0, 0.5], ["Se", "6c", 0, 0, 0.2532], ["Se", "18h", 0.1617, 0.8383, 0.5834]], "relaxed_in": "r²SCAN", "starting_structure": "a calculated one from the Alexandria database"}, "values": {"plasma_frequency_eV": 1.53, "rms_fermi_velocity_1e5_m_per_s": 3.34, "resistivity_times_mean_free_path_1e-16_ohm_m2": 70.9, "lowest_plasma_frequency_eV": 0.37, "highest_plasma_frequency_eV": 1.86, "resistivity_times_mean_free_path_along_best_axis_1e-16_ohm_m2": 48.3, "resistivity_times_mean_free_path_along_worst_axis_1e-16_ohm_m2": null, "spin_polarisation_of_current_percent": 100}, "ground_state": {"method": "r²SCAN", "program": "dft", "energy_above_hull_meV_per_atom": 8, "magnetic_order": "ferrimagnetic", "kind_of_order_is_decided_in_this_method": false}, "notes_on_the_results": {"notes": ["The plasma frequency is 1.86 eV in the ab plane and 0.37 along c, with a root mean square of 1.53.", "The resistivity times λ is 48.3 × 10⁻¹⁶ Ω m² in the ab plane and 1200 along c, with a harmonic mean of 70.9. A product of over 999 isn't given as a value, since it is only rough, and the k-mesh's noise can make it far too low.", "The mean plasma frequency is 1.53 eV for the majority spin and 0.00 eV for the minority spin, which add in squares. In these sums the two spins have 0.19 and 0.00 states per eV and atom. With one relaxation time, the current's spin polarisation is 100%, in favour of the majority spin.", "The remaining notes are on the crystal's structure and ground state.", "The magnetic order is undecided, since the lowest states are too close to rank with confidence.", "The Mn ions lie on a symmetry axis and, by a rough count from the net moment, may have their d level partly filled, and no run started from a Jahn–Teller distortion that alternates from ion to ion. So r²SCAN could have missed a gap that needs such a distortion, or an order of the orbitals or charges."]}, "run_times": {"this_property": ["r²SCAN single point with band energies, 5 runs (16 atoms, 676 k-points, spin-polarised): from 3.6 min (bands at 32 k-points) to 7.6 min (bands at 65 k-points) on 16 vCPUs (Intel Xeon), summing to 26 min.", "BoltzTraP2, band interpolation and Boltzmann transport, 3 runs (16 atoms, 8 bands): from 4 s (32 irreducible k-points) to 5 s (189 irreducible k-points) on 4 vCPUs (AMD EPYC), summing to 13 s.", "Together these used 6.8 vCPU-hours."]}}